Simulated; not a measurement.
{"formula": "Ca2CePuN4", "space_group": "P2/m", "property": "magnetic ground state among collinear orders", "method": {"name": "r²SCAN", "program": "dft", "known_error": "On compounds of Ce, Yb and the actinides in our tests, it told rightly whether a magnet has a net moment or is an antiferromagnet in 29 of 41, and gave moments to 30 of 43 that have no magnetic order."}, "notes": ["The moments are spins alone, and a site's is that within a sphere whose radius is about 0.4 of its atom's shortest bond.", "A label such as N1 counts that element's sites, in the structure's order.", "The values with spin–orbit coupling rest on a further run, with no atom moved and the spins started along c. All the others leave it out. A small change in an actinide's spin doesn't show that the coupling matters little.", "A partly filled 5f shell has several states in r²SCAN, and a calculation can end in one that is up to 0.1 eV per atom above the lowest, with another gap and another ranking of the magnetic orders.", "The moments on plutonium are the spins alone, without the orbital moment, which opposes the spin and is usually as large or larger. The real moments on plutonium, and their order, may be quite different, or they may vanish.", "r²SCAN puts the filled 5f levels of plutonium too high and the empty ones too low, so the real gap may be much wider than r²SCAN's."], "caution": "Some of these results are doubtful; see the notes after them.", "values": {"magnetic_order": "ferromagnetic", "kind_of_order_is_decided_in_this_method": false, "net_moment_μB_per_formula_unit": 4.0, "magnetisation_T": 0.38, "site_moments_μB": {"Ce": 0.11, "Pu": 3.67, "N1": -0.04, "N2": -0.12}, "with_spin_orbit": {"sizes_of_spin_moments_μB": {"Pu": 3.46}, "net_spin_moment_μB_per_formula_unit": 3.84}, "without_it_on_the_same_k_points": {"sizes_of_spin_moments_μB": {"Pu": 3.67}, "net_spin_moment_μB_per_formula_unit": 4.0}, "list_of_orders": [{"order": "parallel spins", "energy_meV_per_magnetic_atom": 0}, {"order": "spins opposed in none of the Pu–Pu pairs at 3.53 Å, all at 6.06 Å and none at 6.13 Å", "energy_meV_per_magnetic_atom": 0.3}, {"order": "spins opposed in none of the Pu–Pu pairs at 3.53 Å, all at 6.06 Å and all at 6.13 Å", "energy_meV_per_magnetic_atom": 3.7}, {"order": "spins opposed in none of the Pu–Pu pairs at 3.53 Å, half at 6.06 Å and all at 6.13 Å", "energy_meV_per_magnetic_atom": 3.8}, {"order": "spins opposed in all of the Pu–Pu pairs at 3.53 Å, none at 6.06 Å and all at 6.13 Å", "energy_meV_per_magnetic_atom": 61}]}, "structure": {"cell": {"a": 6.065, "b": 3.528, "c": 6.128, "beta": 110.08}, "sites": [["Ca", "1a", 0, 0, 0], ["Ca", "1f", 0, 0.5, 0.5], ["Ce", "1e", 0.5, 0.5, 0], ["Pu", "1g", 0.5, 0, 0.5], ["N", "2m", 0.2769, 0, 0.7584], ["N", "2n", 0.2812, 0.5, 0.2687]], "relaxed_in": "r²SCAN", "starting_structure": "a calculated one from the Alexandria database"}, "ground_state": {"method": "r²SCAN", "program": "dft", "energy_above_hull_meV_per_atom": 0}, "notes_on_the_results": {"notes": ["By their coarse meshes of k-points, the list's energies can be several meV off.", "The magnetic order is undecided, since the lowest states are too close to rank with confidence. One of them has opposed spins and no net moment, and the values are for another.", "This is the lowest state found from ten collinear starts. The list's distances and energies, per Pu, are from rougher runs with fewer k-points, on the structure relaxed from parallel spins. With the full k-points, and relaxed only where that promised a gain, the best other state lies 0.3 meV per Pu higher. The gap depends on the order: in r²SCAN and on the same k-points, another state, with opposed spins and no net moment, has a gap that is 0.15 eV wider. In the rougher runs, an opposed order at +3.8 meV per Pu has a gap in r²SCAN that is 0.27 eV wider than parallel spins'. The list leaves out further states, from +3.8 up."]}}